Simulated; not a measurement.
{"formula": "HgSn2As2", "space_group": "R-3m", "property": "relaxed structure and formation energy", "method": {"name": "r²SCAN+rVV10", "program": "dft", "known_error": "On layered crystals in our tests, it missed measured formation enthalpies by 0.08 eV per atom and volumes by 1.9% on average. Its competing phases and elements may have used any of our builds. Put on one zero, their energies agreed within 0.13 meV per atom in nine of ten, but about one magnetic run in fifty ended in another state."}, "notes": ["A learned potential took the relaxation's first steps, and DFT finished it. No distortion of lower symmetry was looked for, except any that an order of spins or orbitals brings, so the crystal may be unstable against one.", "The values with spin–orbit coupling rest on a further run, with no atom moved. All the others leave it out.", "The hull is built from a list of measured and predicted phases of these elements, in the same method. Most of those were relaxed by a learned potential and then loosely by DFT, which in a few left the potential's cell as it was.", "The states at the Fermi level are averaged over about 0.1 eV.", "Our list of phases has no other structure of this formula, so none was compared."], "values": {"formation_energy_eV_per_atom": 0.017, "energy_above_hull_meV_per_atom": 93, "cohesive_energy_eV_per_atom": 2.74, "band_gap_eV": 0.0, "states_at_fermi_level_per_eV_per_atom": 0.29, "unenhanced_sommerfeld_coefficient_mJ_per_K2_per_mol_of_atoms": 0.68, "density_g_per_cm3": 7.7, "volume_Å3_per_atom": 25.37, "magnetic_order": "none", "formation_energy_with_spin_orbit_eV_per_atom": 0.018, "band_gap_with_spin_orbit_eV": 0.0, "states_at_fermi_level_with_spin_orbit_per_eV_per_atom": 0.29, "dimensions_of_bonding": 2, "is_polar": false, "nearest_neighbours_Å": {"Sn–As": 2.67, "Hg–Sn": 3.12}, "neighbours": {"Hg": "6 Sn at 3.12 Å [octahedron, angles 80 to 100°]", "Sn": "3 As at 2.67 Å and 3 Hg at 3.12 Å", "As": "3 Sn at 2.67 Å"}, "lowest_mixture_of_other_formulas": [{"formula": "SnAs", "space_group": "I4mm", "share_of_atoms": 0.8, "formation_energy_eV_per_atom": -0.094, "structure_is_by_analogy": true}, {"formula": "Hg", "share_of_atoms": 0.2}], "energy_above_that_mixture_meV_per_atom": 93}, "structure": {"cell": {"a": 4.022, "c": 27.169}, "sites": [["Hg", "3a", 0, 0, 0], ["Sn", "6c", 0, 0, 0.4102], ["As", "6c", 0, 0, 0.2079]], "relaxed_in": "r²SCAN+rVV10", "before_relaxation": {"source": "a calculated one from the Alexandria database", "space_group": "R-3m", "cell": {"a": 4.086, "c": 27.669}, "sites": [["Hg", "3a", 0, 0, 0], ["Sn", "6c", 0, 0, 0.4125], ["As", "6c", 0, 0, 0.2057]]}}, "notes_on_the_results": {"notes": ["Through its 3 As, Sn shares corners with 6 Sn (Sn–As–Sn 98°). That count leaves out Hg.", "The strongest bonds, judged by their lengths, form layers, and the shortest contact between those is As–As at 3.23 Å.", "The formation energy is relative to solid Hg, grey Sn and grey As.", "No moments survive from a start with parallel spins."]}, "run_times": {"relaxation_and_ground_state": ["The learned potential PET-MAD, first guess at the structure, which DFT may not use (5 atoms): 13 s on 4 vCPUs (AMD EPYC).", "r²SCAN+rVV10 single point, 3 runs (5 atoms): from 5 s (100 k-points, spin-polarised) to 11 s (338 k-points, light settings) on 4 vCPUs (Intel Xeon), summing to 25 s.", "r²SCAN+rVV10 relaxation, 2 runs (5 atoms): 14 s (784 k-points, 6 steps) and 26 s (392 k-points, 8 steps) on 4 vCPUs.", "r²SCAN+rVV10 single point with band energies (5 atoms, 432 k-points, bands at 208 k-points): 22 s on 4 vCPUs (Intel Xeon Platinum 8259CL).", "r²SCAN+rVV10 single point with density of states (5 atoms, 196 k-points, 1,568-point k-mesh for the density of states): 7 s on 16 vCPUs (Intel Xeon).", "r²SCAN+rVV10+SOC single point with density of states (5 atoms, 196 k-points, 1,568-point k-mesh for the density of states): 3 s on one H100 GPU.", "Together these used 8.5 vCPU-minutes and 3 s of an H100."]}}